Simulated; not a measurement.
{"formula": "Tl2Mn2O7", "space_group": "Fd-3m", "property": "magnetocrystalline anisotropy and orbital moments", "method": {"name": "r²SCAN with spin–orbit coupling, by second variation with a local stand-in for r²SCAN's exchange–correlation kernel in the spins' response", "program": "dft", "known_error": "On insulators with first-row d³ or high-spin d⁵ ions in our tests, it missed the measured anisotropy by up to 0.35 meV per magnetic atom."}, "notes": ["The finest k-mesh has 216 points, with 138 empty bands and a smearing of 0.1 eV.", "By its cubic symmetry the crystal has no anisotropy of second order.", "An element's sites are numbered as they come in the structure.", "The remaining notes are on the crystal's structure and ground state.", "In our tests on oxides, the gap in r²SCAN with a U missed measured ones by 0.5 eV on average, and was about as often too wide as too narrow.", "r²SCAN+U can choose the wrong magnetic order, or give one to a crystal that really has none."], "caution": "Some of these results are doubtful; see the notes after them.", "values": {"anisotropy_constant_MJ_per_m3": null}, "structure": {"origin_choice": 2, "cell": {"a": 9.92}, "sites": [["Tl", "16c", 0, 0, 0], ["Mn", "16d", 0.5, 0.5, 0.5], ["O", "8a", 0.125, 0.125, 0.125], ["O", "48f", 0.4247, 0.125, 0.125]], "relaxed_in": "r²SCAN+U (U = 1.7 eV on Mn)", "starting_structure": "a calculated one from the Materials Project"}, "ground_state": {"method": "r²SCAN+U", "program": "dft", "energy_above_hull_meV_per_atom": 0, "magnetic_order": "ferromagnetic"}, "notes_on_the_results": {"notes": ["None of the figures below is given as a value, since r²SCAN loses the gap that the crystal has in its ground state.", "Spin–orbit coupling is added to the collinear state by second variation. In r²SCAN the spin moments within atomic spheres are Mn 2.57, O1 0.12 μB. This calculation leaves out the U, so its moments and gap differ from the ground state's. The net spin moment gives μ₀M = 0.57 T.", "Orbital moments within atomic spheres, in second variation, with the spins along a, and positive where parallel to the atom's spin: Mn −0.018 μB.", "The remaining notes are on the crystal's structure and ground state.", "The gap depends on the magnetic order: on the k-points of the final runs in r²SCAN+U, an order with opposed spins at +12.3 meV per Mn has a gap about 0.7 eV wider than the given order's."]}, "run_times": {"this_property": ["r²SCAN single point with force-theorem magnetic anisotropy (22 atoms, 4×4×4 k-mesh, spin-polarised): 56 s on 4 vCPUs (AMD EPYC).", "r²SCAN single point with force-theorem magnetic anisotropy (22 atoms, 6×6×6 k-mesh, spin-polarised): 33 s on 16 vCPUs (AMD EPYC).", "Together these used 13 vCPU-minutes."]}}